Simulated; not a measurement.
{"formula": "Mg4RuIrSi2", "space_group": "P-6m2", "property": "electric field gradients and quadrupole couplings", "method": {"name": "r²SCAN", "program": "dft", "known_error": "These runs use's own PAW data, which differ from the ground state's."}, "notes": ["The gradients are for atoms at rest. Vzz is the tensor's principal value of largest size. A coupling is the size of eQVzz/h, for the isotope's tabulated quadrupole moment Q (Stone, IAEA, INDC(NDS)-0833, 2021). A site's number counts its element's sites in the structure's order.", "Spin–orbit coupling is left out, which can move the gradients at and beside Ir. In our tests it moved some heavy elements' by next to nothing, and Bi's in Bi₂Se₃ by over half."], "structure": {"cell": {"a": 4.144, "c": 9.018}, "sites": [["Mg", "2g", 0, 0, 0.3343], ["Mg", "2h", "1/3", "2/3", 0.1665], ["Ru", "1a", 0, 0, 0], ["Ir", "1d", "1/3", "2/3", 0.5], ["Si", "1e", "2/3", "1/3", 0], ["Si", "1f", "2/3", "1/3", 0.5]], "relaxed_in": "r²SCAN", "starting_structure": "a calculated one from the Open Quantum Materials Database"}, "values": {"sites": {"Mg1": {"Vzz_1e21_V_per_m2": -0.56, "asymmetry": 0.0, "isotope": "25Mg", "quadrupole_coupling_size_MHz": 2.67, "highest_NQR_line_MHz": 0.802}, "Mg2": {"Vzz_1e21_V_per_m2": -0.12, "asymmetry": 0.0, "isotope": "25Mg", "quadrupole_coupling_size_MHz": 0.597, "highest_NQR_line_MHz": 0.179}, "Ru": {"Vzz_1e21_V_per_m2": -9.91, "asymmetry": 0.0, "isotope": "101Ru", "quadrupole_coupling_size_MHz": 110, "highest_NQR_line_MHz": 33.1}, "Ir": {"Vzz_1e21_V_per_m2": -3.34, "asymmetry": 0.0, "Vzz_axis": "along c", "isotope": "191Ir", "quadrupole_coupling_size_MHz": 65.9, "highest_NQR_line_MHz": 33.0}, "Si1": {"Vzz_1e21_V_per_m2": 7.05, "asymmetry": 0.0}, "Si2": {"Vzz_1e21_V_per_m2": 7.34, "asymmetry": 0.0}}}, "ground_state": {"method": "r²SCAN", "program": "dft", "energy_above_hull_meV_per_atom": 24, "magnetic_order": "none"}, "notes_on_the_results": {"notes": ["By Löwdin's projections in the DFT code, Ir's d orbitals hold 8.45 electrons, and dxy + dx²−y² − (dxz + dyz)/2 − dz² is −0.14, with z along the axis of Vzz. These counts move charge from anions to cations, so they compare only between sites with like neighbours, and to about 0.03 electron. A positive imbalance makes Vzz more positive, but uneven p orbitals, which aren't counted, often outweigh it.", "The gradient at Ir is less sure than the known error says.", "At Mg1, Mg2, Ru, Si1 and Si2, a coarser mesh of k-points may change the gradient by up to a quarter, or by 0.04 × 10²¹ V/m² where it is small."]}, "run_times": {"this_property": ["r²SCAN single point with electric field gradients (8 atoms, 3,600 k-points): 48 s on 4 vCPUs (Intel Xeon).", "r²SCAN single point with electric field gradients on a coarser k-mesh as a check (8 atoms, 1,575 k-points): 38 s on 4 vCPUs (Intel Xeon).", "r²SCAN single point (8 atoms, 864 k-points): 18 s on 4 vCPUs (AMD EPYC).", "Together these used 6.9 vCPU-minutes."]}}